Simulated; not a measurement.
{"formula": "CeRhSi3", "space_group": "I4mm", "property": "surface energy and work function", "of": {"face": "(1 0 1)", "terminations": ["half a plane of Ce, with Si at 1.03 Å beneath it as cut", "half a plane of Ce, with Si at 0.91 Å beneath it as cut"]}, "method": {"name": "r²SCAN on a slab", "program": "dft", "known_error": "In our r²SCAN tests on four faces of Fe and Ni, work functions were 0.25 to 1.0 eV too low, and Fe's mean surface energy matched measurement; other magnets' are untested."}, "notes": ["The slab was started in the crystal's magnetic order, and no other was tried at the face.", "Its f electrons can settle in other orbitals than the crystal's, which isn't checked directly. In our tests that moved a metal's surface energy by about 0.1 J/m², and made an oxide's far too high.", "The surface stress is rough: in our test on one face of a metal, it went from 0.8 to 1.9 N/m with the mesh and the thickness.", "The moments are sizes, for each element's outermost atoms, however deep those lie. Each is within a sphere whose radius is about 0.4 of its atom's shortest bond, so a change in that bond at the face changes the value by that alone.", "The cut leaves half of one plane on each side, and a face that ends in a whole plane can have very different values.", "The cut breaks 26.6 Ce–Si (3.10 to 3.35 Å), 11.1 Ce–Rh (3.36 Å), 4.4 Rh–Si (2.36 Å) and 4.4 Si–Si (2.58 Å) bonds per nm², for the two new faces together.", "The slab's two sides differ, so its energy and stress are their means, and any pair of numbers is in the order of the terminations.", "The slab is bare and stoichiometric. A learned potential (PET-OMat) chose its cut and starting positions, from which r²SCAN relaxed it, with its middle held. A reconstruction may have been missed, and no other thickness was tried.", "The remaining notes are on the crystal's structure and ground state.", "r²SCAN leaves the 4f electron of trivalent Ce at the Fermi level, which can make an insulator a metal. A partly filled 4f shell has several states in r²SCAN, and a calculation can end in one that is up to 0.1 eV per atom above the lowest.", "r²SCAN can give a metal moments that are too large, or that the real one lacks, and can choose the wrong order."], "caution": "Some of these results are doubtful; see the notes after them.", "values": {"mean_surface_energy_J_per_m2": 1.45, "work_function_eV": [2.85, 2.95], "mean_tensile_surface_stress_averaged_over_directions_N_per_m": 1.6, "outer_atoms_move_out_from_slab_middle_A": [{"Ce": -0.33}, {"Ce": -0.26}], "moment_within_spheres_of_topmost_atoms_μB": [{"Ce": 1.03}, {"Ce": 0.99}], "their_moment_within_spheres_in_the_crystal_μB": [{"Ce": 0.82}, {"Ce": 0.82}]}, "structure": {"cell": {"a": 4.223, "c": 9.807}, "sites": [["Ce", "2a", 0, 0, 0], ["Rh", "2a", 0, 0, 0.3429], ["Si", "2a", 0, 0, 0.5841], ["Si", "4b", 0, 0.5, 0.2346]], "relaxed_in": "r²SCAN", "starting_structure": "a calculated one from the Materials Project", "slab": {"atoms": 40, "thickness_A": 15.5, "surface_cell": {"a": 5.74, "b": 8.28, "gamma": 108.5}}}, "ground_state": {"method": "r²SCAN", "program": "dft", "energy_above_hull_meV_per_atom": 0, "magnetic_order": "antiferromagnetic"}, "notes_on_the_results": {"notes": ["Those differ slightly, which adds to the error of any difference between the runs, and can by itself fail a check.", "Another cut of this face gives 1.52 J/m², as the mean of its two sides."]}, "run_times": {"this_property": ["The learned potential PET-OMat, first guess at the structure, which DFT may not use (10 atoms): 11 s on 4 vCPUs (AMD EPYC).", "The learned potential PET-OMat, screening and relaxations of candidate slabs, 3 runs (at most 96 atoms): from 54 s (1 face) to 2.3 min (12 faces) on 16 vCPUs, summing to 4.3 min.", "r²SCAN relaxation in a fixed cell, with its SCF unconverged, 2 runs (spin-polarised, cell with vacuum): 13 min (20 atoms, 81 k-points) and 17 min (50 atoms, 20 k-points) on 16 vCPUs (Intel Xeon).", "r²SCAN relaxation in a fixed cell (50 atoms, 20 k-points, spin-polarised, cell with vacuum, 5 steps): 3.2 h on 16 vCPUs (AMD EPYC).", "r²SCAN relaxation in a fixed cell (20 atoms, 81 k-points, spin-polarised, cell with vacuum, 5 steps): 22 min on 32 vCPUs (Intel Xeon).", "r²SCAN single point, 5 runs (spin-polarised): from 72 s (10 atoms, 1,274 k-points) to 12 min (40 atoms, 70 k-points, cell with vacuum) on 16 vCPUs, summing to 24 min.", "r²SCAN single point, 2 runs (spin-polarised): 7 s (10 atoms, 1,302 k-points) and 10 s (20 atoms, 630 k-points) on one H100 GPU.", "r²SCAN relaxation in a fixed cell, 2 runs (spin-polarised, cell with vacuum): 60 s (30 atoms, 45 k-points, 5 steps) and 8.8 min (40 atoms, 35 k-points, 7 steps) on 16 vCPUs (Intel Xeon).", "r²SCAN single point (20 atoms, 169 k-points, spin-polarised, cell with vacuum): 60 min on 16 vCPUs (Intel Xeon).", "Together these used 97 vCPU-hours and 17 s of an H100.", "These runs were for 4 cuts of its faces together."]}}